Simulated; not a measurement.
{"formula": "Mn3Fe", "space_group": "Pmm2", "property": "orbital make-up of the electronic states", "method": {"name": "r²SCAN, with Löwdin's projections of the states", "program": "our DFT code", "known_error": "In our tests on 61 crystals, our DFT code and VASP agreed within 0.05 eV on a centre and 1 point on a share nine times in ten, but another choice of orbitals often changes a share by 10 to 60% of itself, and typically moves a centre by 0.1 eV, or by 0.3 for an early metal's d and 0.7 for a metal's p."}, "notes": ["Our DFT code projects the states on free atoms' orbitals, made orthogonal by Löwdin's method, and our own script averages over energy, so counts and shares are approximate.", "A shell's centre is the mean energy of the middle 80% of its filled states, over all its element's atoms, and its marks are the means around their 10% and 90% points. Its count includes its share of the bonds, so a formally empty shell has one too.", "Energies are from the Fermi level, and states are counted down to −12 eV. A shell may have gaps between its marks, so its centre is a mean and needn't be a level. Weight in a distant band can pull a mark far out, and the centre too.", "Densities of states are of both spins, and are converged to about 5%, except beside narrow peaks and in dips. Those at the Fermi level are averaged over about 0.1 eV, so beside a steep edge they take in its tail.", "The rest of the states lies in shells that aren't named, such as most elements' outer s, or in no orbital, as between the atoms. Most metals' empty p shells aren't projected on, so their neighbours' counts and shares take in part of that weight.", "The remaining notes are on the crystal's structure and ground state.", "r²SCAN puts the magnetic metals Cr, Fe and Co too low in energy beside many of their compounds, so one that has been made can seem unstable, most of all where that element is among its competing phases.", "r²SCAN can give a metal moments that are too large, or that the real one lacks, and can choose the wrong order.", "r²SCAN's large moments on Mn made several metals' volumes over 5% too large in our tests."], "structure": {"cell": {"a": 2.653, "b": 4.378, "c": 4.77}, "sites": [["Mn", "1a", 0, 0, 0], ["Mn", "1b", 0, 0.5, 0.3153], ["Mn", "1c", 0.5, 0, 0.5057], ["Fe", "1d", 0.5, 0.5, 0.8268]], "relaxed_in": "r²SCAN", "starting_structure": "a calculated one from the Alexandria database"}, "values": {"filled_shells": {"Mn 3d": {"electrons_per_atom": 5.7, "centre_eV": -2.83, "lower_mark_eV": -4.5, "upper_mark_eV": -1.0}, "Fe 3d": {"electrons_per_atom": 6.7, "centre_eV": -2.7, "lower_mark_eV": -4.5, "upper_mark_eV": -0.8}}, "states_at_the_fermi_level_per_eV_per_atom": 0.61, "mean_states_per_eV_per_atom_in_ranges_from_the_fermi_level": {"−1.5 to 0 eV": 0.91, "−0.3 to 0 eV": 0.47, "0 to 0.3 eV": 0.62, "0 to 1.5 eV": 1.01}, "shares_at_the_fermi_level_percent": {"Mn 3d": 58, "Fe 3d": 20, "the rest": 23}, "states_at_the_fermi_level_per_eV_per_atom_of_its_element": {"Mn 3d": 0.47, "Fe 3d": 0.48}}, "ground_state": {"method": "r²SCAN", "program": "our DFT code", "energy_above_hull_meV_per_atom": 102, "magnetic_order": "antiferromagnetic"}, "notes_on_the_results": {"notes": ["Within 1.5 eV of the Fermi level the density of states, per eV and atom and averaged over about 0.1 eV, is highest (1.41) at the upper end of that range. Within 1.5 eV of the Fermi level it is lowest (0.41) at −0.25 eV.", "The remaining notes are on the crystal's structure and ground state.", "Another structure of this formula, one built by analogy with a form of FeNi₃, in space group P4/mmm, lies 53 meV per atom below the crystal."]}, "run_times": {"this_property": ["Our DFT code, r²SCAN single point with density of states (8 atoms, 416 k-points, 2,625-point k-mesh for the density of states, spin-polarised): 38 s on 16 vCPUs (AMD EPYC)."]}}